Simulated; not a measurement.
{"formula": "BaAl4S7", "space_group": "Pmn2_1", "property": "point defect", "of": {"defect": "K on Ba's site"}, "method": {"name": "DD-RSH-CAM supercell at one k-point, with the atoms held where r²SCAN left them after a search in PBEsol, and corrected for its size", "program": "VASP 6.6.1, with our DFT code for the band gap and the permittivities, and pydefect 0.10.1 for the correction", "known_error": "Four deep acceptors' levels were 0.4 to 1.2 eV deeper than measured."}, "notes": ["Charges from +3 to −1 were calculated, in a supercell of 96 atoms whose images lie 12.5 Å apart. There, at one mean-value k-point, away from Γ, VASP relaxed 20 defect structures with PBEsol, and then, with r²SCAN, the best at each charge that the defect held. A relaxation stops, often at its first step in the second functional, once it is predicted to gain under 4 meV more in the first or 8 meV in the second, and that gain is counted. One that runs out of steps may have up to 50 meV left. The size correction (after Kumagai and Oba) uses a static permittivity of 11.4 to 14.5 by axis.", "This K has no valence electron left to give once the defect's charge is −1, so at +3 the further holes are on the host's atoms. Only the nearest neighbours are listed, so longer bonds may be left out.", "The remaining notes are on the crystal's structure and ground state.", "The gap in r²SCAN is typically 20 to 30% too narrow, by our tests."], "caution": "Some of these results are doubtful; see the notes after them.", "structure": {"cell": {"a": 14.908, "b": 6.253, "c": 5.924}, "sites": [["Ba", "2a", 0, 0.1566, 0], ["Al", "4b", 0.1194, 0.6711, 0.4009], ["Al", "4b", 0.2479, 0.1848, 0.4179], ["S", "2a", 0, 0.856, 0.5152], ["S", "4b", 0.1168, 0.3283, 0.5058], ["S", "4b", 0.1193, 0.6939, 0.0232], ["S", "4b", 0.2511, 0.1672, 0.0286]], "relaxed_in": "r²SCAN", "starting_structure": "a measured one from the Crystallography Open Database"}, "values": {"host_band_gap_eV": 4.92, "stable_charges": [3, -1], "further_charges_may_be_stable": true, "transition_levels": [{"charges": "+3/-1", "above_valence_band_eV": 0.94, "below_conduction_band_eV": 3.98}]}, "ground_state": {"method": "r²SCAN", "program": "our DFT code", "energy_above_hull_meV_per_atom": 0, "magnetic_order": "none"}, "notes_on_the_results": {"notes": ["VASP then ran DD-RSH-CAM on six of the defect's structures and on the perfect cell, with the atoms held. Those are the states that were stable in r²SCAN or might become so, and the hybrid hasn't tested any other charge. The valence-band top is the perfect cell's highest level, moved by r²SCAN's step from its k-point to the true top, and the gap of 4.9 eV is DD-RSH-CAM's by our DFT code. DD-RSH-CAM's share of exact exchange falls from 100% at short range to 22% at long range, which is the inverse of the crystal's electronic permittivity, and is half way between at 0.4 Å.", "As the Fermi level rises through the gap, the defect's charge goes from +3 to −1. (+3/−1) lies 0.94 eV above the valence-band top and 3.98 eV below the conduction-band bottom. It takes more than one electron at once (negative U), and there the charge +2 lies 0.37 eV higher, +1 lies 0.71 eV higher and 0 lies 0.01 eV higher.", "Counting from the valence-band top, the study from r²SCAN's energies, in HSE06's gap of 4.2 eV, has (+3/0) unsettled at 0.27 eV; (0/−1) at 0.88 eV. That puts (0/−1) 3.27 eV below HSE06's conduction-band bottom. That study's energy at a charge of 0 isn't plain r²SCAN's, whose self-interaction tends to spread a carrier. The trapped hole's energy is taken from its orbital, as calculated in the same structure without that carrier.", "At a charge of −1, it has 12 S at 3.42 to 3.82 Å, where Ba had 12 S at 3.40 to 3.80 Å. At a charge of +3, it has 8 S at 3.19 to 3.81 Å, where Ba had 12 S at 3.40 to 3.80 Å (of which 4 S are now 3.91 to 4.49 Å away), and lies 0.9 Å off the site, and one S atom has moved 2.0 Å off its site, and two S have formed a bond of 2.09 Å.", "At a charge of +3, DD-RSH-CAM leaves a force of 0.7 eV/Å, net of any in the perfect cell, on an atom, so that state might gain up to some tenths of an eV by relaxing. With self-interaction taken out, the study in r²SCAN traps a hole 0.88 eV from the valence-band top, at a charge of 0. Methods can differ by half an eV or more on such a carrier, even on one structure."]}, "run_times": {"this_property": ["Our DFT code, r²SCAN DFPT permittivity and Born charges with their ground state (24 atoms, 18 k-points, further k-points of its own for the field's response): 18 s on 16 vCPUs (AMD EPYC).", "Our DFT code, RPA@r²SCAN dielectric matrix at one q-point with its ground state (24 atoms, 2 k-points, 2,304 empty bands, 100 eV screening cutoff): 2.2 min on 16 vCPUs (AMD EPYC).", "Our DFT code, DD-RSH-CAM single point (24 atoms, 12 k-points): 2.4 min on 16 vCPUs (Intel Xeon).", "Our DFT code, DD-RSH-CAM's screened stand-in single point with band energies (24 atoms, 12 k-points, bands at 3 k-points): 2.4 min on 16 vCPUs (AMD EPYC).", "Our DFT code, r²SCAN single point (24 atoms, 18 k-points): 18 s on 4 vCPUs (AMD EPYC).", "Our DFT code, HSE06 single point with band energies (24 atoms, 12 k-points, bands at 3 k-points): 92 s on 16 vCPUs (AMD EPYC).", "Our DFT code, r²SCAN single point with band energies (24 atoms, 36 k-points, bands at 4 k-points): 26 s on 4 vCPUs (AMD EPYC).", "Our DFT code, r²SCAN DFPT Γ-point phonons, permittivity and Born charges with their ground state (24 atoms, 18 k-points, further k-points of its own for the field's response): 72 s on 16 vCPUs (AMD EPYC).", "Our DFT code, r²SCAN DFPT Γ-point phonons with their ground state (24 atoms, 72 k-points): 2.1 min on 16 vCPUs (AMD EPYC).", "pydefect, finite-size charge corrections, 34 runs: 2 to 6 s each on 4 vCPUs, summing to 1.9 min.", "Its runs, timed or not, include those on the perfect crystal, and the semilocal search for the defect's structures."]}}